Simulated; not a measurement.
{"formula": "Tl2AsF5", "space_group": "Cmcm", "property": "band gap", "method": {"name": "HSE06, without phonons or spin–orbit coupling, but for the values that name the coupling", "program": "dft", "known_error": "In our tests on ten halides of Tl or Pb, HSE06 without spin–orbit coupling missed the measured gap by 0.3 eV on average, either way."}, "notes": ["The change that spin–orbit coupling makes to the gap is from HSE06 made self-consistent with it.", "In our tests on five halides of Tl or Pb, HSE06's gap with the coupling was 0.4 to 1.0 eV narrower than the measured one."], "caution": "The crystal's structure or ground state is in some doubt; see the notes after the results.", "structure": {"cell": {"a": 6.169, "b": 13.288, "c": 6.637}, "sites": [["Tl", "4c", 0, 0.0522, 0.25], ["Tl", "4c", 0, 0.741, 0.25], ["As", "4c", 0, 0.4043, 0.25], ["F", "4c", 0, 0.2696, 0.25], ["F", "16h", 0.2264, 0.3839, 0.0449]], "relaxed_in": "r²SCAN+rVV10", "starting_structure": "a guess, made by putting other elements into another crystal's structure, and relaxing or resizing it with learned potentials"}, "values": {"band_gap_eV": 4.71, "gap_type": "direct", "valence_top_at": "Γ", "conduction_bottom_at": "Γ", "least_direct_gap_eV": 4.71, "band_gap_with_spin_orbit_eV": 4.5, "least_direct_gap_with_spin_orbit_eV": 4.5}, "ground_state": {"method": "r²SCAN+rVV10", "program": "dft", "energy_above_hull_meV_per_atom": 0, "band_gap_eV": 3.95, "band_gap_with_spin_orbit_eV": 3.72, "magnetic_order": "none"}, "notes_on_the_results": {"notes": ["The remaining notes are on the crystal's structure and ground state.", "Learned potentials relaxed some other structures of this formula and put them higher, and DFT didn't calculate them, so one may still be lower."]}, "run_times": {"this_property": ["HSE06 single point with band energies (16 atoms, 3×3×3 k-mesh, bands at 5 k-points): 14 s on 16 vCPUs (Intel Xeon).", "HSE06 single point (16 atoms, 3×3×3 k-mesh): 11 s on 16 vCPUs (Intel Xeon).", "HSE06+SOC single point (16 atoms, 3×3×3 k-mesh): 1.9 min on 16 vCPUs (Intel Xeon).", "Together these used 38 vCPU-minutes."]}}